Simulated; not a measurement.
{"formula": "RbOsV2O8", "space_group": "C2/m", "property": "Mössbauer parameters", "of": {"nucleus": "189Os"}, "method": {"name": "r²SCAN", "program": "dft", "known_error": "In our tests its isomer shifts missed 5 measured ones by 0.18 mm/s on average, of a range of 5.3."}, "notes": ["The parameters are for atoms at rest. They are calculated with harder PAW data than usual. Velocities are for the γ ray of 36.2 keV. The coupling is eQVzz, for the ground level's tabulated quadrupole moment Q of +860 mb (Stone, IAEA, INDC(NDS)-0833, 2021).", "The hyperfine field rests on the calculated magnetic order, leaves out its orbital and dipolar parts, which can be as large, and isn't given as a value. It has hardly been tested at this nucleus, and may be several times off.", "The isomer shift is against a source of ¹⁸⁹Ir, from the density at the nucleus by a straight line that is fitted to the measured shifts of 5 sites. So few sites, none of them in an alloy, make the known error itself unsure, and three of them are complex ions, which we calculated in salts of our own choice. We haven't compared this nucleus's calculated couplings with measured ones.", "Spin–orbit coupling is left out, which can move the gradients at and beside Os. In our tests it moved some heavy elements' by next to nothing, and Bi's in Bi₂Se₃ by over half.", "The gradients are those of the magnetic state, whose order, uneven filling of the orbitals or slight distortion can give a site a gradient or an asymmetry that the structure's symmetry forbids.", "The gradient at Os depends on how its open d shell is filled, which spin–orbit coupling, left out here, can change. In our tests on four salts of Fe with nearly degenerate d orbitals, the splittings were mostly 1.6 to 3 times too large.", "The remaining notes are on the crystal's structure and ground state.", "The magnetic orders were compared without spin–orbit coupling, which is strong on Os, and can change which is lowest.", "r²SCAN can choose the wrong magnetic order, or give one to a crystal that really has none."], "caution": "The crystal's structure or ground state is in some doubt; see the notes after the results.", "structure": {"cell": {"a": 8.943, "b": 5.61, "c": 8.033, "beta": 93.96}, "sites": [["Rb", "2a", 0, 0, 0], ["Os", "2c", 0, 0, 0.5], ["V", "4i", 0.3669, 0, 0.6996], ["O", "4i", 0.2109, 0, 0.56], ["O", "4i", 0.3219, 0, 0.8907], ["O", "8j", 0.029, 0.2399, 0.3327]], "relaxed_in": "r²SCAN", "starting_structure": "a calculated one from the Alexandria database"}, "values": {"sites": {"Os": {"isomer_shift_mm_per_s": -0.21, "contact_hyperfine_field_T": null}}}, "ground_state": {"method": "r²SCAN", "program": "dft", "energy_above_hull_meV_per_atom": 6, "magnetic_order": "antiferromagnetic"}, "notes_on_the_results": {"notes": ["At Os the calculation gives a contact hyperfine field of size 116.0 T.", "By Löwdin's projections, Os's d orbitals hold 5.60 electrons, and dxy + dx²−y² − (dxz + dyz)/2 − dz² is +0.03, with z along the axis of Vzz. These counts move charge from anions to cations, so they compare only between sites with like neighbours, and to about 0.03 electron. A positive imbalance makes Vzz more positive, but uneven p orbitals, which aren't counted, often outweigh it.", "The remaining notes are on the crystal's structure and ground state.", "The crystal's relaxation began in space group P-3m1 with 12 atoms in the primitive cell, and didn't keep that symmetry.", "Without a U, the gap in r²SCAN of a compound with moments on an open d shell can be several times too narrow."]}, "run_times": {"this_property": ["r²SCAN single point with electric field gradients (24 atoms, 120 k-points, spin-polarised, 800 eV cutoff): 48 s on 16 vCPUs (Intel Xeon).", "r²SCAN single point (24 atoms, 120 k-points, spin-polarised): 69 s on 16 vCPUs (Intel Xeon).", "Together these used 31 vCPU-minutes."]}}